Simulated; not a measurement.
{"series": "Wet etching by H₂SO₅, as an oxidant, with 3 further water molecules: Si–H, with OH or F on the centre", "what_changes": "the number of F groups on the centre", "about": "These values are gathered from the members' own records, and the series may have further members that aren't given here. A pair of members is compared in the methods that have both. The methods disagree on it if two put it in opposite orders, each by more than any stated margin, and it's otherwise too close to tell if one is within that margin. Signs are counted likewise. A percentage is null where the mean size is within the margin. Agreement between methods doesn't show that they're right.", "quantities": [{"quantity": "the free-energy barrier at 25 °C, in kJ/mol, as the largest rise from the separate reactants, their complex or an intermediate", "methods_and_checks": ["Each cluster is a free molecule, whose name gives the bond that breaks after a dash, or as atoms 1 and 2 of its SMILES, and one step's rate isn't a film's etch rate. The functionals' values are def2-TZVPD single points by PySCF 2.15.1, in SMD water unless another continuum is named, on B3LYP-D4's structures, which a learned potential proposed, and with B3LYP-D4's vibrations. Any CCSD(T) is Psi4 1.11's DLPNO, with MP2's correction to the basis limit and ωB97M-V's solvation. The separate reactants are the cluster alone, and the etchant with its waters, each at 1 mol/L but for water, which is pure. Every method's barrier is along the path whose top is the lowest found by ωB97M-V, though it may start from a minimum beside that path, and every method's highest free energy is on that same path, which needn't be the lowest by the other methods. These calculations missed their check against measurements. ωB97M-V's barriers are 13 kJ/mol (17%) off on average for molecules in water, and order 49 of 53 clearly different pairs rightly, but its differences are about as far off as the measured ones are large. Against films' etch rates it's 27 kJ/mol (30%) off for Si, Ge and their compounds, and 44 (54%) too low for metals' oxides. It orders only 24 of 35 clear pairs of films rightly, and wrongly makes nitride faster than silica in dilute HF, and Ge slower than Si in H₂O₂.", "In our oxidations by peroxides, ωB97M-V is on average 14 kJ/mol (about 12% of the barrier) above CCSD(T) at 100 highest saddles whose O–O is over 1.7 Å, by up to 49, but on average level with it at 292 shorter ones. So a barrier with a long O–O is probably too high, and its choice between two mechanisms with unlike O–O lengths is unreliable.", "The products' complex is the lowest oxidised form that was found, which may lie further steps beyond the last saddle.", "The etchant's parts start together, and the cost of bringing them together from a dilute bath is left out."], "members": [{"member": "Si(OH)₃–H", "note": "Oxidation in several steps. Its zero leaves out the coming together of HSO₅⁻ and H₃O⁺ from a dilute bath, whose free energy is +20 kJ/mol by ωB97M-V at 1 mol/L, from three waters round each.", "ωB97M-V": 100.1, "PBE0-D3(BJ)": 77.4, "r²SCAN-D4": 47.7, "LC-ωPBE-D3(BJ)": 111.7, "ωB97M-V in C-PCM": 100.6}, {"member": "SiF₃–H", "note": "Oxidation in several steps. Its zero leaves out the coming together of HSO₅⁻ and H₃O⁺ from a dilute bath, whose free energy is +20 kJ/mol by ωB97M-V at 1 mol/L, from three waters round each.", "ωB97M-V": 103.5, "PBE0-D3(BJ)": 83.3, "r²SCAN-D4": 50.1, "LC-ωPBE-D3(BJ)": 117.3, "ωB97M-V in C-PCM": 117.2}], "agreement": {"margin": 4.0, "all methods": {"on_each_member's_sign": {"agree": 2, "disagree": 0}, "on_each_pair's_order": {"agree": 0, "disagree": 0, "too_close_to_tell": 1}}, "PBE0-D3(BJ) against ωB97M-V": {"on_each_member's_sign": {"agree": 2, "disagree": 0}, "on_each_pair's_order": {"agree": 0, "disagree": 0, "too_close_to_tell": 1}, "mean_difference": -21.4, "mean_absolute_difference_as_percent_of_the_mean_size": 21.1, "mean_absolute_difference_in_changes_between_members_as_percent_of_their_mean_size": null}, "r²SCAN-D4 against ωB97M-V": {"on_each_member's_sign": {"agree": 2, "disagree": 0}, "on_each_pair's_order": {"agree": 0, "disagree": 0, "too_close_to_tell": 1}, "mean_difference": -52.9, "mean_absolute_difference_as_percent_of_the_mean_size": 52.0, "mean_absolute_difference_in_changes_between_members_as_percent_of_their_mean_size": null}, "LC-ωPBE-D3(BJ) against ωB97M-V": {"on_each_member's_sign": {"agree": 2, "disagree": 0}, "on_each_pair's_order": {"agree": 0, "disagree": 0, "too_close_to_tell": 1}, "mean_difference": 12.7, "mean_absolute_difference_as_percent_of_the_mean_size": 12.5, "mean_absolute_difference_in_changes_between_members_as_percent_of_their_mean_size": null}, "ωB97M-V in C-PCM against ωB97M-V": {"on_each_member's_sign": {"agree": 2, "disagree": 0}, "on_each_pair's_order": {"agree": 0, "disagree": 0, "too_close_to_tell": 1}, "mean_difference": 7.1, "mean_absolute_difference_as_percent_of_the_mean_size": 7.0, "mean_absolute_difference_in_changes_between_members_as_percent_of_their_mean_size": null}}}, {"quantity": "the path's highest free energy above the separate reactants at 25 °C, in kJ/mol", "methods_and_checks": ["Each cluster is a free molecule, whose name gives the bond that breaks after a dash, or as atoms 1 and 2 of its SMILES, and one step's rate isn't a film's etch rate. The functionals' values are def2-TZVPD single points by PySCF 2.15.1, in SMD water unless another continuum is named, on B3LYP-D4's structures, which a learned potential proposed, and with B3LYP-D4's vibrations. Any CCSD(T) is Psi4 1.11's DLPNO, with MP2's correction to the basis limit and ωB97M-V's solvation. The separate reactants are the cluster alone, and the etchant with its waters, each at 1 mol/L but for water, which is pure. Every method's barrier is along the path whose top is the lowest found by ωB97M-V, though it may start from a minimum beside that path, and every method's highest free energy is on that same path, which needn't be the lowest by the other methods. These calculations missed their check against measurements. ωB97M-V's barriers are 13 kJ/mol (17%) off on average for molecules in water, and order 49 of 53 clearly different pairs rightly, but its differences are about as far off as the measured ones are large. Against films' etch rates it's 27 kJ/mol (30%) off for Si, Ge and their compounds, and 44 (54%) too low for metals' oxides. It orders only 24 of 35 clear pairs of films rightly, and wrongly makes nitride faster than silica in dilute HF, and Ge slower than Si in H₂O₂.", "In our oxidations by peroxides, ωB97M-V is on average 14 kJ/mol (about 12% of the barrier) above CCSD(T) at 100 highest saddles whose O–O is over 1.7 Å, by up to 49, but on average level with it at 292 shorter ones. So a barrier with a long O–O is probably too high, and its choice between two mechanisms with unlike O–O lengths is unreliable.", "The products' complex is the lowest oxidised form that was found, which may lie further steps beyond the last saddle.", "The etchant's parts start together, and the cost of bringing them together from a dilute bath is left out."], "members": [{"member": "Si(OH)₃–H", "ωB97M-V": 100.1, "PBE0-D3(BJ)": 77.4, "r²SCAN-D4": 47.7, "LC-ωPBE-D3(BJ)": 111.7, "ωB97M-V in C-PCM": 100.6}, {"member": "SiF₃–H", "ωB97M-V": 103.5, "PBE0-D3(BJ)": 83.3, "r²SCAN-D4": 50.1, "LC-ωPBE-D3(BJ)": 117.3, "ωB97M-V in C-PCM": 117.2}], "agreement": {"margin": 4.0, "all methods": {"on_each_member's_sign": {"agree": 2, "disagree": 0}, "on_each_pair's_order": {"agree": 0, "disagree": 0, "too_close_to_tell": 1}}, "PBE0-D3(BJ) against ωB97M-V": {"on_each_member's_sign": {"agree": 2, "disagree": 0}, "on_each_pair's_order": {"agree": 0, "disagree": 0, "too_close_to_tell": 1}, "mean_difference": -21.4, "mean_absolute_difference_as_percent_of_the_mean_size": 21.1, "mean_absolute_difference_in_changes_between_members_as_percent_of_their_mean_size": null}, "r²SCAN-D4 against ωB97M-V": {"on_each_member's_sign": {"agree": 2, "disagree": 0}, "on_each_pair's_order": {"agree": 0, "disagree": 0, "too_close_to_tell": 1}, "mean_difference": -52.9, "mean_absolute_difference_as_percent_of_the_mean_size": 52.0, "mean_absolute_difference_in_changes_between_members_as_percent_of_their_mean_size": null}, "LC-ωPBE-D3(BJ) against ωB97M-V": {"on_each_member's_sign": {"agree": 2, "disagree": 0}, "on_each_pair's_order": {"agree": 0, "disagree": 0, "too_close_to_tell": 1}, "mean_difference": 12.7, "mean_absolute_difference_as_percent_of_the_mean_size": 12.5, "mean_absolute_difference_in_changes_between_members_as_percent_of_their_mean_size": null}, "ωB97M-V in C-PCM against ωB97M-V": {"on_each_member's_sign": {"agree": 2, "disagree": 0}, "on_each_pair's_order": {"agree": 0, "disagree": 0, "too_close_to_tell": 1}, "mean_difference": 7.1, "mean_absolute_difference_as_percent_of_the_mean_size": 7.0, "mean_absolute_difference_in_changes_between_members_as_percent_of_their_mean_size": null}}}, {"quantity": "the free energy of the whole reaction with the neutral reagent, between separate molecules with no explicit water at 25 °C, in kJ/mol", "methods_and_checks": ["Each cluster is a free molecule, whose name gives the bond that breaks after a dash, or as atoms 1 and 2 of its SMILES, and one step's rate isn't a film's etch rate. The functionals' values are def2-TZVPD single points by PySCF 2.15.1, in SMD water unless another continuum is named, on B3LYP-D4's structures, which a learned potential proposed, and with B3LYP-D4's vibrations. Any CCSD(T) is Psi4 1.11's DLPNO, with MP2's correction to the basis limit and ωB97M-V's solvation. The separate reactants are the cluster alone, and the etchant with its waters, each at 1 mol/L but for water, which is pure.", "Against eight measured equilibria, ωB97M-V's net reactions are 28 kJ/mol (109%) too favourable for the four in which HF replaces a borate's OH, and 6 (47%) off on average for the rest."], "members": [{"member": "Si(OH)₃–H", "ωB97M-V": -468.1, "PBE0-D3(BJ)": -462.2, "r²SCAN-D4": -459.3, "LC-ωPBE-D3(BJ)": -472.4, "CCSD(T)": -477.8, "ωB97M-V in C-PCM": -464.5}, {"member": "SiF₃–H", "ωB97M-V": -464.6, "PBE0-D3(BJ)": -459.5, "r²SCAN-D4": -456.9, "LC-ωPBE-D3(BJ)": -468.6, "CCSD(T)": -475.6, "ωB97M-V in C-PCM": -461.7}], "agreement": {"margin": 4.0, "all methods": {"on_each_member's_sign": {"agree": 2, "disagree": 0}, "on_each_pair's_order": {"agree": 0, "disagree": 0, "too_close_to_tell": 1}}, "PBE0-D3(BJ) against ωB97M-V": {"on_each_member's_sign": {"agree": 2, "disagree": 0}, "on_each_pair's_order": {"agree": 0, "disagree": 0, "too_close_to_tell": 1}, "mean_difference": 5.5, "mean_absolute_difference_as_percent_of_the_mean_size": 1.2, "mean_absolute_difference_in_changes_between_members_as_percent_of_their_mean_size": null}, "r²SCAN-D4 against ωB97M-V": {"on_each_member's_sign": {"agree": 2, "disagree": 0}, "on_each_pair's_order": {"agree": 0, "disagree": 0, "too_close_to_tell": 1}, "mean_difference": 8.25, "mean_absolute_difference_as_percent_of_the_mean_size": 1.8, "mean_absolute_difference_in_changes_between_members_as_percent_of_their_mean_size": null}, "LC-ωPBE-D3(BJ) against ωB97M-V": {"on_each_member's_sign": {"agree": 2, "disagree": 0}, "on_each_pair's_order": {"agree": 0, "disagree": 0, "too_close_to_tell": 1}, "mean_difference": -4.15, "mean_absolute_difference_as_percent_of_the_mean_size": 0.9, "mean_absolute_difference_in_changes_between_members_as_percent_of_their_mean_size": null}, "CCSD(T) against ωB97M-V": {"on_each_member's_sign": {"agree": 2, "disagree": 0}, "on_each_pair's_order": {"agree": 0, "disagree": 0, "too_close_to_tell": 1}, "mean_difference": -10.3, "mean_absolute_difference_as_percent_of_the_mean_size": 2.2, "mean_absolute_difference_in_changes_between_members_as_percent_of_their_mean_size": null}, "ωB97M-V in C-PCM against ωB97M-V": {"on_each_member's_sign": {"agree": 2, "disagree": 0}, "on_each_pair's_order": {"agree": 0, "disagree": 0, "too_close_to_tell": 1}, "mean_difference": 3.25, "mean_absolute_difference_as_percent_of_the_mean_size": 0.7, "mean_absolute_difference_in_changes_between_members_as_percent_of_their_mean_size": null}}}]}